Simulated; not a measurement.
{"formula": "SrVCoAs2", "space_group": "I-4m2", "property": "optical response and colour of a metal", "method": {"name": "r²SCAN", "program": "dft", "known_error": "In our tests on 21 metals, its reflectance near 633 nm missed the measured one by 4 percentage points in the median, but by 19 to 28 in copper, TiN and AuAl₂, and in an earlier test by 38 in VN."}, "notes": ["The spectrum is that of independent particles, without local fields or spin–orbit coupling. The free electrons' damping isn't calculated, but taken as 0.1 eV. The transitions between bands are smeared by 0.1 eV, and their lifetimes, which would smooth peaks and dips, are left out.", "A reflectance is a flat surface's at normal incidence, and the colour is that of its mirror reflection in daylight. They and ε are means over polarisations. The film is free-standing and has that mean ε, and the sunlight is AM1.5G. The sphere is far smaller than the wavelength, and a value for a range is a mean over photon energy.", "These are the figures of the magnetic order that is given, and can change much with that order. The plasma energy and colour can be far off if the moments are false.", "The lowest plasmon is taken as the first energy at which ε₁ rises through zero with an ε₂ under 2, or under 5 if that zero is sharp. The strongest peak of energy loss can lie far higher. Over 8 eV ε₁ often grazes zero, so the plasmon can be many eV wide, and another zero could have counted. Its energy hasn't been tested against measurement.", "The remaining notes are on the crystal's structure and ground state.", "r²SCAN puts the magnetic metals Cr, Fe and Co too low in energy beside many of their compounds, so one that has been made can seem unstable, most of all where that element is among its competing phases.", "r²SCAN can give a metal moments that are too large, or that the real one lacks, and can choose the wrong order."], "values": {"unscreened_plasma_energy_of_free_electrons_eV": 2.12, "least_unscreened_plasma_energy_over_polarisations_eV": 0.99, "polarisation_of_plasmon_and_onset": "across c", "lowest_plasmon_eV": 15.39, "interband_onset_eV": null, "reflectance_percent": {"450 nm": 38, "550 nm": 37, "633 nm": 36, "650 nm": 36}, "permittivity_at_633_nm": {"ε1": 7.9, "ε2": 10}, "interband_ε2": {"0.5 eV": 11, "0.75 eV": 5.3, "1 eV": 10, "1.25 eV": 12, "1.5 eV": 12, "2 eV": 9.9, "3 eV": 10, "5 eV": 8.8}, "colour_CIELAB": {"L*": 67, "a*": 0, "b*": -2, "C*": 2}, "sunlight_absorbed_by_an_opaque_piece_percent": 62, "daylight_through_a_10_nm_film_percent": 38, "width_of_hyperbolic_range_eV": 0.0, "absorption_of_a_small_sphere_in_water_um2_per_um3": {"400 to 700 nm": 13, "700 to 1350 nm": 5.3}, "mean_interband_ε2_from_800_to_2500_nm": 9.7}, "structure": {"cell": {"a": 3.912, "c": 13.088}, "sites": [["Sr", "2a", 0, 0, 0], ["V", "2c", 0, 0.5, 0.25], ["Co", "2d", 0, 0.5, 0.75], ["As", "4e", 0, 0, 0.3619]], "relaxed_in": "r²SCAN", "starting_structure": "a calculated one from the Alexandria database"}, "ground_state": {"method": "r²SCAN", "program": "dft", "energy_above_hull_meV_per_atom": 39, "magnetic_order": "ferrimagnetic"}, "notes_on_the_results": {"notes": ["The free electrons' plasma energy is 2.12 eV (2.5 across c and 1.0 along c). The plasmon is given for light polarised across c, where the crystal conducts best. That polarisation's ε₁ first rises through zero at 0.68 eV, but with an ε₂ of 7.9 that is too damped to count as a plasmon. The lowest zero that is sharp, or has little loss, is the plasmon at 15.39 eV.", "Up to 8 eV, the mean ε₂ of the transitions between bands has local peaks of 13 at 0.4 eV, 13 at 1.4 eV, 12 at 2.6 eV and 10 at 4.6 eV. For light polarised across c, the ε₂ of the transitions between bands is already over 1 at 0.3 eV, the lowest energy that is looked at, so no onset is given. A clear window, in which it stays under 1 just above the plasmon, is looked for only where the plasmon lies under 5 eV.", "At 633 nm, depending on the polarisation, it reflects 37% across c and 35% along c, a contrast of 2 points.", "The absorption of a small sphere of it in water has no strong, clear peak between 0.5 and 5 eV, but rises to 44 μm² per μm³ by 5 eV. The sphere's plasmon needs ε₁ near −3.5 and a small ε₂.", "From 5.48 eV to 6.93 eV, ε₁ is negative for one polarisation and positive for another, and that is the widest of several such stretches. But to count as hyperbolic it has to be larger in size than ε₂ in both, and no such range is 0.05 eV wide. Within that stretch it comes nearest at 6.47 eV, where ε is 1.8 + 6.0i across c and −1.5 + 4.9i along c."]}, "run_times": {"this_property": ["r²SCAN single point with independent-particle optics (5 atoms, 1,152 k-points, 81 bands, k·p interpolation between the k-points, spin-polarised): 2.7 min on 4 vCPUs (Intel Xeon)."]}}